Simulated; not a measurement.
{"formula": "BeO", "space_group": "P6_3mc", "property": "an insulator's onset of absorption, refractive index and limiting solar efficiency", "method": {"name": "an absorption spectrum, starting from the crystal as relaxed in r²SCAN", "program": "dft", "settings": {"gap": "own", "wavelength": 589, "thickness": 500}, "run_in": "r²SCAN", "by_quantity": ["optical gap: r²SCAN with independent particles and r²SCAN's gap, where absorption reaches 1 per μm", "birefringence: r²SCAN with independent particles and r²SCAN's gap, at 589 nm; in size", "birefringence: r²SCAN with independent particles and r²SCAN's gap, at long wavelengths; in size", "electronic permittivity: r²SCAN with independent particles and r²SCAN's gap; a mean over directions", "refractive index: r²SCAN with independent particles and r²SCAN's gap, at 589 nm; a mean over directions", "refractive index: r²SCAN with independent particles and r²SCAN's gap, at long wavelengths; a mean over directions"], "in_general": "Direct transitions are summed as independent particles, usually on r²SCAN's bands, and all are moved by one shift, to the chosen method's least direct gap. Excitons, local fields, phonons and spin–orbit coupling are left out. Abbe numbers are typically a quarter too high, and absorption near the edge is often only half the measured. The DFT code gives the shifted dielectric function and the gap's transitions, from few k-points, since it interpolates by k·p theory. Our own scripts work out the absorption, indices, Kane energy and a film's limiting efficiency under NREL's ASTM G173 spectrum."}, "values": {"photon_energy_at_which_absorption_reaches_1_per_μm_in_eV": 8.58, "height_of_the_onset_of_absorption_above_the_band_gap_in_eV": 0.03, "Kane_energy_of_the_transition_across_the_least_direct_gap_in_eV": 4.8, "spread_of_the_onset_of_absorption_between_polarisations_in_eV": 0.04, "absorption_coefficient_at_589_nm_in_per_μm": 0, "limiting_solar_efficiency_of_a_film_500_nm_thick_in_%": 0, "refractive_index_at_589_nm": 1.72, "refractive_index_at_589_nm_if_that_lies_below_the_direct_gap": 1.72, "long-wave_refractive_index_by_independent_particles": 1.71, "electronic_permittivity_by_independent_particles": 2.93, "birefringence_at_589_nm": 0.015, "birefringence_at_589_nm_if_that_lies_below_the_direct_gap": 0.015, "long-wave_birefringence_by_independent_particles": 0.014, "Abbe_number": 91.9}, "structure": {"cell": {"a": 2.69, "c": 4.37}, "sites": [["Be", "2b", "1/3", "2/3", 0], ["O", "2b", "1/3", "2/3", 0.3777]], "relaxed_in": "r²SCAN", "starting_structure": "a measured one from the Crystallography Open Database"}, "notes_on_the_results": {"notes": ["Optical spectrum by independent particles, in the DFT code with r²SCAN, without excitons, local fields, phonons or spin–orbit coupling. The least direct gap is the same as in r²SCAN, 8.55 eV. That is also its band gap.", "The transition across r²SCAN's least direct gap, at Γ, is allowed: its Kane energy 2|p|²/m is 4.80 eV, as a mean over polarisations (0.00 across c and 14 along c). Another strong one lies only 0.04 eV higher, and isn't counted.", "Averaged over polarisations, absorption reaches 1 per μm (10⁴ cm⁻¹) at 8.58 eV, which is 0.03 eV above the band gap of 8.55 eV, and 10 per μm at 9.03 eV. At 589 nm (2.10 eV) there is none.", "The polarisations' onsets lie close together: their spread, from where one reaches 1 per μm to where all do, is 0.04 eV.", "Up to 16 eV, the mean ε₂ has a peak of 5.5 at 12.3 eV.", "With the ions held, the mean permittivity is 2.93 in the static limit, for a long-wave index of 1.71 and a birefringence of 0.014. At 589 nm the mean refractive index is 1.72 (1.72 across c and 1.73 along c), with a birefringence of 0.015. The mean index rises by 0.0079 from 656 to 486 nm, for an Abbe number of 91.9.", "So wide a gap takes little sunlight: a film 500 nm thick would have a limiting efficiency of 0.0%."]}, "run_times": {"this_calculation": ["r²SCAN single point with independent-particle optics, 2 runs (4 atoms, 847 k-points): 2 s (1 k-point for the optics, 9 empty bands) and 6 s (11 empty bands) on 4 vCPUs (Intel Xeon)."]}}